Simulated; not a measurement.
{"formula": "Ag2InAlSe4", "space_group": "I-4", "property": "spin–orbit splittings at the band edges", "method": {"name": "r²SCAN with spin–orbit coupling", "program": "dft", "known_error": "In our tests on 11 semiconductors with no atom heavier than tellurium, r²SCAN's split-off energies were typically 5% under the measured ones (in Carrier and Wei, arXiv:cond-mat/0403409), while its gaps are usually too narrow, and its spin splittings have had only one test against measurement (Sakano et al., arXiv:1205.3005)."}, "notes": ["The bands, and so the gap, were made self-consistent with spin–orbit coupling, with no atom moved.", "Coordinates of k are in the reciprocal axes of the conventional cell.", "The remaining notes are on the crystal's structure and ground state.", "r²SCAN+rVV10 puts Cu's and Ag's filled d levels too high, so such a compound's gap is typically 0.6 to 1.1 eV too narrow, and can close."], "structure": {"cell": {"a": 6.049, "c": 11.323}, "sites": [["Ag", "2a", 0, 0, 0], ["Ag", "2c", 0, 0.5, 0.25], ["In", "2b", 0, 0, 0.5], ["Al", "2d", 0, 0.5, 0.75], ["Se", "8g", 0.2292, 0.2652, 0.632]], "relaxed_in": "r²SCAN+rVV10", "starting_structure": "a calculated one from the Materials Project"}, "values": {"r²SCAN_gap_without_the_coupling_eV": 1.07, "r²SCAN_gap_with_the_coupling_eV": 1.03, "valence_top_at": "near k = (0.04, 0, 0)", "conduction_bottom_at": "Γ", "valence_split_off_energy_eV": 0.2, "valence_spin_splitting_meV": 27, "valence_spin_splitting_coefficient_α_eV_Å": 0.3, "conduction_spin_splitting_meV": 0, "conduction_spin_splitting_coefficient_α_eV_Å": "under 0.05"}, "ground_state": {"method": "r²SCAN+rVV10", "program": "dft", "energy_above_hull_meV_per_atom": 1, "magnetic_order": "none"}, "notes_on_the_results": {"notes": ["Without the coupling, the valence edge at Γ has three levels within 179 meV. With it, the second pair of levels there lies 140 meV lower than the first, and the third 306 meV lower. That fits one threefold level which the crystal field has split, with a split-off energy of 199 meV, though the levels' orbitals weren't examined.", "Without the coupling, the conduction edge isn't a threefold level that lies clear of the other bands, so it gets no split-off energy.", "Spins at the valence edge: the band's two branches lie 27 meV apart. The edge lies 0.043 Å⁻¹ from Γ, where time reversal makes them meet, and 5.4 meV higher than the band there. Near Γ they part by 2αk, with a linear coefficient α of 0.30 eV Å across [0 0 1] and next to nothing along it. The spins turn the opposite way to k as k goes round the point, in Dresselhaus's pattern. Their component along any one axis makes up at most 50% of their squared length, with each direction of k weighted by its splitting squared.", "Spins at the conduction edge: the band's two branches lie within 1 meV of each other. Near Γ they have no splitting that is linear in k, or one with a coefficient under 0.05 eV Å."]}, "run_times": {"this_property": ["r²SCAN single point, 2 runs (8 atoms): 6 s (4×4×4 k-mesh) and 10 s (200 k-points) on 4 vCPUs (AMD EPYC).", "r²SCAN single point with band energies, 2 runs (8 atoms, 4×4×4 k-mesh): 7 s (bands at 3 k-points) and 20 s (bands at 62 k-points) on 4 vCPUs (AMD EPYC).", "r²SCAN+SOC single point with band energies (8 atoms, 4×4×4 k-mesh, with a search for the band edges): 1.7 min on 16 vCPUs (AMD EPYC).", "Together these used 30 vCPU-minutes."]}}